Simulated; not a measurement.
{"formula": "CaTh(BO3)2", "space_group": "R-3", "property": "relaxed structure and formation energy", "method": {"name": "r²SCAN", "program": "our DFT code", "known_error": "On oxides and halides in our tests, it missed measured formation enthalpies by 0.07 eV per atom and volumes by 1% on average. Its competing phases and elements may have used any of our builds. Put on one zero, their energies agreed within 0.13 meV per atom in nine of ten, but about one magnetic run in fifty ended in another state."}, "notes": ["A learned potential took the relaxation's first steps, and DFT finished it. No distortion of lower symmetry was looked for, except any that an order of spins or orbitals brings, so the crystal may be unstable against one.", "The values with spin–orbit coupling rest on a further run, with no atom moved. All the others leave it out. In our tests on ThN and ThTe, the coupling raised the formation energy by 0.01 eV per atom in our DFT code, but by 0.06 and 0.03 in VASP.", "The hull is built from a list of measured and predicted phases of these elements, in the same method. Most of those were relaxed by a learned potential and then loosely by DFT, which in a few left the potential's cell as it was.", "In our tests the cohesive energies of Th to Cm missed by up to 1 eV per atom.", "The formation energy is relative to fcc Ca, fcc Th, α-rhombohedral B and O₂ molecules.", "Our list of phases has no other structure of this formula, so none was compared.", "Thorium has no stable isotope, so this crystal is radioactive.", "The gap in r²SCAN is typically 20 to 30% too narrow, by our tests."], "structure": {"cell": {"a": 5.067, "c": 17.219}, "sites": [["Ca", "3a", 0, 0, 0], ["Th", "3b", 0, 0, 0.5], ["B", "6c", 0, 0, 0.25], ["O", "18f", 0.0012, 0.2726, 0.2488]], "relaxed_in": "r²SCAN", "before_relaxation": {"source": "a calculated one from the Alexandria database", "space_group": "R-3", "cell": {"a": 5.109, "c": 17.368}, "sites": [["Ca", "3a", 0, 0, 0], ["Th", "3b", 0, 0, 0.5], ["B", "6c", 0, 0, 0.2496], ["O", "18f", 0.0048, 0.2742, 0.2485]]}}, "values": {"formation_energy_eV_per_atom": -3.258, "energy_above_hull_meV_per_atom": 54, "cohesive_energy_eV_per_atom": 7.0, "band_gap_eV": 5.43, "gap_is_direct": true, "least_direct_gap_eV": 5.43, "density_g_per_cm3": 5.07, "volume_Å3_per_atom": 12.76, "magnetic_order": "none", "formation_energy_with_spin_orbit_eV_per_atom": -3.259, "band_gap_with_spin_orbit_eV": 5.43, "least_direct_gap_with_spin_orbit_eV": 5.43, "dimensions_of_bonding": 3, "is_polar": false, "nearest_neighbours_Å": {"B–O": 1.38, "Th–O": 2.34, "Ca–O": 2.37}, "neighbours": {"Ca": "6 O at 2.37 Å [CaO₆ octahedron, angles 86 to 94°]", "Th": "6 O at 2.34 Å [ThO₆ octahedron]", "B": "3 O at 1.38 Å", "O": "1 B at 1.38 Å, 1 Th at 2.34 Å and 1 Ca at 2.37 Å"}, "lowest_mixture_of_other_formulas": [{"formula": "CaB2O4", "space_group": "Pccn", "share_of_atoms": 0.7, "formation_energy_eV_per_atom": -2.935, "structure_is_from": "the Materials Project"}, {"formula": "ThO2", "space_group": "Fm-3m", "share_of_atoms": 0.3, "formation_energy_eV_per_atom": -4.194, "structure_is_from": "the Materials Project"}], "energy_above_that_mixture_meV_per_atom": 54}, "notes_on_the_results": {"notes": ["Through its 6 O, Ca shares corners with 6 Th and 6 B. Through its 6 O, Th shares corners with 6 Ca and 6 B. Through its 3 O, B shares corners with 3 Ca and 3 Th.", "No moments survive from a start with parallel spins.", "The band gap is direct, at Γ."]}, "run_times": {"relaxation_and_ground_state": ["The learned potential PET-MAD, first guess at the structure, which DFT may not use (10 atoms): 8 s on 4 vCPUs (AMD EPYC).", "Our DFT code, r²SCAN single point, 3 runs (10 atoms): from 4 s (4×4×4 k-mesh) to 6 s (320 k-points) on 4 vCPUs (Intel Xeon), summing to 16 s.", "Our DFT code, r²SCAN relaxation (10 atoms, 81 k-points, 5 steps): 6 s on 4 vCPUs (Intel Xeon).", "Our DFT code, r²SCAN single point with band energies, 2 runs (10 atoms, 81 k-points): 6 s (bands at 90 k-points) and 6 s (bands at 3 k-points) on 4 vCPUs (Intel Xeon).", "Our DFT code, r²SCAN+SOC single point with band energies (10 atoms, 4×4×4 k-mesh, bands at 7 k-points): 7 s on 4 vCPUs (Intel Xeon).", "Together these used 3.3 vCPU-minutes."]}}